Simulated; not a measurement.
{"formula": "LaNiRhGaSb", "space_group": "P4/nmm", "property": "electric field gradients and quadrupole couplings", "method": {"name": "r²SCAN", "program": "dft", "known_error": "In our tests on 74 crystals, 83 quadrupole couplings of various elements lay typically 10% from the measured ones, and within 25% four times in five, though small ones can be far off."}, "notes": ["The gradients are for atoms at rest. Vzz is the tensor's principal value of largest size. A coupling is the size of eQVzz/h, for the isotope's tabulated quadrupole moment Q (Stone, IAEA, INDC(NDS)-0833, 2021).", "Spin–orbit coupling is left out, which can move the gradients at and beside Sb. In our tests it moved some heavy elements' by next to nothing, and Bi's in Bi₂Se₃ by over half."], "caution": "Some of these results are doubtful; see the notes after them.", "structure": {"origin_choice": 2, "cell": {"a": 4.315, "c": 10.354}, "sites": [["La", "2c", 0.25, 0.25, 0.2673], ["Ni", "2c", 0.25, 0.25, 0.6135], ["Rh", "2a", 0.75, 0.25, 0], ["Ga", "2b", 0.75, 0.25, 0.5], ["Sb", "2c", 0.25, 0.25, 0.8539]], "relaxed_in": "r²SCAN", "starting_structure": "a calculated one from the Open Quantum Materials Database"}, "values": {"sites": {"La": {"Vzz_1e21_V_per_m2": 0.11, "asymmetry": 0.0, "isotope": "139La", "quadrupole_coupling_size_MHz": 0.533, "highest_NQR_line_MHz": 0.114}, "Ni": {"Vzz_1e21_V_per_m2": null}, "Rh": {"Vzz_1e21_V_per_m2": -3.03, "asymmetry": 0.0}, "Ga": {"Vzz_1e21_V_per_m2": -2.42, "asymmetry": 0.0, "isotope": "69Ga", "quadrupole_coupling_size_MHz": 10.0, "highest_NQR_line_MHz": 5.01}, "Sb": {"Vzz_1e21_V_per_m2": -3.0, "asymmetry": 0.0, "Vzz_axis": "along c (towards a neighbouring Ni)", "isotope": "121Sb", "quadrupole_coupling_size_MHz": 39.4, "highest_NQR_line_MHz": 11.8}}}, "ground_state": {"method": "r²SCAN", "program": "dft", "energy_above_hull_meV_per_atom": 101, "magnetic_order": "none"}, "notes_on_the_results": {"notes": ["In 10²¹ V/m², Vzz comes out as −0.1 (asymmetry 0.00) at Ni. That isn't given as a value, since it changes much with the k-points.", "By Löwdin's projections, Sb's p orbital along the axis of Vzz holds 1.16 electrons, and the two across it 1.15 each on average. These counts move charge from anions to cations, so they compare only between sites with like neighbours, and to about 0.03 electron. In our tests an imbalance of under 0.2 electron followed the gradient poorly.", "At La, Rh and Ga, a coarser mesh of k-points may change the gradient by up to a quarter, or by 0.04 × 10²¹ V/m² where it is small."]}, "run_times": {"this_property": ["r²SCAN single point with electric field gradients (10 atoms, 2,000 k-points): 43 s on 16 vCPUs (Intel Xeon).", "r²SCAN single point with electric field gradients (10 atoms, 968 k-points): 81 s on 4 vCPUs (Intel Xeon).", "r²SCAN single point (10 atoms, 432 k-points): 27 s on 4 vCPUs (Intel Xeon).", "Together these used 19 vCPU-minutes."]}}